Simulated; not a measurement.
{"formula": "LiSrSb", "space_group": "Pnma", "property": "refractive index and optical absorption", "method": {"name": "r²SCAN+rVV10 by independent particles, moved to HSE06's gap, without excitons, local fields, phonons or spin–orbit coupling", "program": "dft", "known_error": "In our tests on 54 crystals with direct gaps over 1.2 eV, it missed the refractive index measured below the gap by 3% on average, while Abbe numbers were about a quarter too high, and absorption near the edge was often only half the measured."}, "notes": ["If p, d or f levels of Sb form a band edge, spin–orbit coupling mixes them, which can brighten a weak or forbidden transition, though not one that parity forbids, and can shrink the spread between polarisations.", "The onsets share the error of HSE06's gap. In our tests on 150 semiconductors to which it gave 1 to 4 eV, HSE06 missed the measured gap by 0.3 eV on average, and was up to about 1 eV too narrow in ionic ones.", "The remaining notes are on the crystal's structure and ground state.", "Without spin–orbit coupling, a narrow gap in r²SCAN+rVV10 of a compound of Sb, Te, Hg or Tl can be too wide as well as too narrow.", "With spin–orbit coupling a gap in r²SCAN+rVV10 is usually too narrow, so it needn't be nearer the real one than the gap without."], "caution": "Some of these results are doubtful; see the notes after them.", "values": {"refractive_index_at_long_wavelengths": 2.94, "electronic_permittivity": 8.63, "refractive_index_at_589_nm": 3.62, "refractive_index_at_589_nm_by_polarisation": {"along a": 3.61, "along b": 3.65, "along c": 3.6}, "birefringence_at_long_wavelengths": 0.04, "birefringence_at_589_nm": 0.051, "abbe_number": null, "onset_of_direct_absorption_at_1_per_μm_eV": 1.75, "onset_above_band_gap_eV": 0.58, "onset_of_direct_absorption_at_10_per_μm_eV": 2.42, "direct_absorption_at_589_nm_per_μm": 4.5, "efficiency_of_an_ideal_solar_cell_0.5_μm_thick_by_direct_absorption_percent": 19.0}, "structure": {"cell": {"a": 8.026, "b": 4.814, "c": 8.43}, "sites": [["Li", "4c", 0.1588, 0.25, 0.0757], ["Sr", "4c", 0.0033, 0.25, 0.7079], ["Sb", "4c", 0.2767, 0.25, 0.4067]], "relaxed_in": "r²SCAN+rVV10", "starting_structure": "a measured one from the Crystallography Open Database"}, "ground_state": {"method": "r²SCAN+rVV10", "program": "dft", "energy_above_hull_meV_per_atom": 0, "magnetic_order": "none"}, "notes_on_the_results": {"notes": ["Every transition is moved up by 0.18 eV, which makes the least direct gap 1.18 eV, as in HSE06. That is also its band gap.", "The transition across r²SCAN+rVV10's least direct gap, at Γ, is forbidden or nearly so: its Kane energy 2|p|²/m is under 0.01 eV. The first transition at that point whose mean Kane energy is 1 eV or more lies 0.56 eV higher.", "Direct absorption that is under 1 per μm, but can still matter in a thick piece, begins at the least direct gap of 1.18 eV.", "Some polarisation reaches 1 per μm at 1.71 eV, and at 2.14 eV all of them do, a spread of 0.43 eV. By axis, it is first reached at 1.74 eV along a, 1.71 eV along b and 2.14 eV along c.", "Up to 8 eV, the mean ε₂, smoothed, has peaks of 17 at 3.3 eV and 13 at 4.6 eV.", "Light of 589 nm lies above the direct gap, so the index there is the real part of a complex one, which we haven't tested and which can change fast with the wavelength. The mean index rises by 0.8112 from 656 to 486 nm, for an Abbe number of 3.2, which doesn't count, since the crystal absorbs at or near those wavelengths.", "Sunlight (AM1.5G) offers 41.1 mA/cm² above the band gap of 1.18 eV, of which a film 500 nm thick on a mirror, with no reflection at its front, absorbs 23.8. With only the radiative loss of a perfect absorber with that gap, a film's efficiency would be 19.0%.", "Spin–orbit coupling, which is left out, narrows the least direct gap by 0.18 eV, and may move the onsets by as much. The absorption at 589 nm could then be much stronger."]}, "run_times": {"this_property": ["HSE06 single point with band energies (12 atoms, 54 k-points, bands at 3 k-points): 25 s on 16 vCPUs (AMD EPYC).", "r²SCAN+rVV10 single point with independent-particle optics, 2 runs (12 atoms, 54 k-points): 27 s (1 k-point for the optics, 39 empty bands) and 5.7 min (79 empty bands) on 4 vCPUs (AMD EPYC).", "Together these used 31 vCPU-minutes."]}}